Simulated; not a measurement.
{"formula": "Ge4Se3S", "space_group": "P-1", "property": "a dopant's or impurity's charge states, levels and formation energy", "of": {"defect": "Bi on Ge's site", "site": ["Ge", "2i", 0.2418, 0.616, 0.6208]}, "series": ["Guests on Ge's site in Ge4Se3S (P-1)", "Bi on Ge's site in different crystals"], "results": {"r²SCAN+rVV10": {"method": {"name": "r²SCAN+rVV10 supercell at one k-point, searched from several starting structures in PBEsol, corrected for its size, and set against HSE06's band edges, with the energies of the states that are stable or nearly so from a larger supercell of 144 atoms at four k-points", "program": "VASP 6.6.1 for the supercells and the alignment of the band edges, and our DFT code for the host's permittivities, gap in HSE06 and competing phases, with our own scripts for the search, the relaxations and the size correction", "known_error": "As it's run here, 16 levels of single donors were 0.12 eV from measured ones on average, or 39% of their mean depth. It gave no value for 4 more, which may be the harder ones. The tests of the method as it's run here weren't blind: the calculation, and our rules for which values count, were refined after results on those cases had been seen, though nothing was fitted to them. With earlier builds and no larger supercell, a blind test missed our pass mark on 20 donors, whose depths were 0.15 eV from measured ones on average (75% of the mean depth). Formation energies were checked only for 8 interstitial 3d metals in Si, and were 0.43 eV (16%) from measured ones on average, and mostly too low.", "formation_energies": "They are VASP's, all lowered by 0.01 eV, which is our DFT code's difference from it on single points at a charge of +1, each with its own elements. That is because VASP's PAW files here are lighter."}, "values": {"host_band_gap_in_HSE06_eV": 1.46, "stable_charges": [1, -1], "transition_levels": [{"charges": "+1/-1", "above_valence_band_eV": 1.15, "below_conduction_band_eV": 0.31}], "formation_energy_with_fermi_level_at_valence_band_top_eV": {"+1": -0.15, "-1": 2.15}, "formation_energy_with_fermi_level_in_mid_gap_eV": 0.58, "growth_for_these_energies": {"favours_the_defect": "most", "chemical_potentials_from_elements_at_0_K_eV": {"Bi": -0.37, "Ge": 0.0}, "in_equilibrium_with": ["the phases into which the crystal would decompose, in its place", "elemental Ge", "solid GeSe from Alexandria", "solid Bi₂Se₃ from the Materials Project"]}}, "bader_charges": {"method": "Bader's partition of r²SCAN+rVV10's density in our DFT code, on VASP's structures and spins, in units of e. They are usually much smaller than formal charges.", "by_the_cell's_charge": {"+1": {"guest": 1.14, "atom_that_it_replaces": 0.74, "nearest_neighbours": [{"element": "Se", "count": 4, "mean_charge": -0.68, "in_the_perfect_crystal": -0.68}, {"element": "S", "count": 1, "mean_charge": -0.83, "in_the_perfect_crystal": -0.86}]}, "−1": {"guest": 0.66, "atom_that_it_replaces": 0.74, "nearest_neighbours": [{"element": "Ge", "count": 3, "mean_charge": 0.67, "in_the_perfect_crystal": 0.74}, {"element": "Se", "count": 4, "mean_charge": -0.7, "in_the_perfect_crystal": -0.68}, {"element": "S", "count": 1, "mean_charge": -0.92, "in_the_perfect_crystal": -0.86}]}}}, "second_code": {"method": "Our DFT code repeated the stable states in r²SCAN+rVV10 as single points on VASP's structures and spins, with its own PAW files and its own energies of the elements. It then searched each for a lower electronic state, with the spin free and the atoms held. The structures, the band edges, any change in a larger supercell and any hydrogen-like estimate are taken from the first calculation, so those aren't checked.", "levels_above_valence_band": {"(+1/−1)": {"VASP_eV": 1.15, "dft_eV": 1.17, "difference_as_percent_of_the_gap": 1.4}}, "formation_energy_from_the_elements_in_mid_gap": {"VASP_eV": 0.23, "dft_eV": 0.21, "difference_as_percent": -5.3}, "search_by_charge": {"+1": "It found no state more than 0.05 eV lower.", "−1": "It found no state more than 0.05 eV lower."}}}, "HSE06": {"method": {"name": "HSE06 supercell at one k-point, with the atoms relaxed from where r²SCAN+rVV10 left them after a search in PBEsol, and corrected for its size, with r²SCAN+rVV10's changes of energy in a larger supercell of 144 atoms at four k-points", "program": "Our DFT code, after the semilocal runs in VASP 6.6.1, with our own scripts for the search, the relaxations and the size correction", "known_error": "As it's run here, 19 levels of single donors were 0.10 eV from measured ones on average, or 32% of their mean depth. It gave no value for 1 more, which may be the harder ones. The tests of the method as it's run here weren't blind: the calculation, and our rules for which values count, were refined after results on those cases had been seen, though nothing was fitted to them. With an earlier build of VASP, no larger supercell and the atoms held, a blind test missed our pass mark on 20 donors, whose depths were 0.13 eV from measured ones on average (59% of the mean depth)."}, "values": {"host_band_gap_eV": 1.47, "stable_charges": [1, -1], "transition_levels": [{"charges": "+1/-1", "above_valence_band_eV": 1.19, "below_conduction_band_eV": 0.28}]}}, "DD-RSH-CAM": {"method": {"name": "DD-RSH-CAM supercell at one k-point, with the atoms relaxed from where r²SCAN+rVV10 left them after a search in PBEsol, and corrected for its size, with r²SCAN+rVV10's changes of energy in a larger supercell of 144 atoms at four k-points", "program": "Our DFT code, after the semilocal runs in VASP 6.6.1, with our own scripts for the search, the relaxations and the size correction", "known_error": "As it's run here, 20 levels of single donors were 0.15 eV from measured ones on average, or 50% of their mean depth, and mostly too deep. The tests of the method as it's run here weren't blind: the calculation, and our rules for which values count, were refined after results on those cases had been seen, though nothing was fitted to them. With an earlier build of VASP, no larger supercell and the atoms held, a blind test missed our pass mark on 17 donors, whose depths were 0.19 eV from measured ones on average (79% of the mean depth)."}, "values": {"host_band_gap_eV": 1.41, "stable_charges": [1, -1], "transition_levels": [{"charges": "+1/-1", "above_valence_band_eV": 1.15, "below_conduction_band_eV": 0.26}]}}}, "agreement": "The functionals r²SCAN+rVV10, HSE06 and DD-RSH-CAM agree that this defect can turn positive (a donor level) or negative (an acceptor level), and that it is stable at a charge of +1 and −1. A level counts here however deep it is, and needn't dope the crystal. The one level that can be compared is (+1/−1): r²SCAN+rVV10, HSE06 and DD-RSH-CAM put it 79%, 81% and 82% of the way up their gaps, and differ by 3% of the gap. These results aren't independent: the hybrids start from r²SCAN+rVV10's structures and spins, or from each other's, and try no other charge, and r²SCAN+rVV10 takes HSE06's band edges.", "formation_energy_from_the_elements_in_mid_gap": {"about": "The guest comes from its element at 0 K, and any atom that it replaces returns to its own, so no compound limits their chemical potentials. The Fermi level is in the middle of HSE06's gap, and each method has its own lowest charge there. The elements have r²SCAN's structures and magnetic orders in each method, but for weak moments and moves worth under 0.05 eV, and any change that r²SCAN found in a larger supercell is added in each. Unless it's noted otherwise, the r²SCAN and rev-vdW-DF2 values are VASP's, shifted by our DFT code's difference from it on single points in r²SCAN. The HSE06 value comes from the same code and supercells as its levels, with no dispersion forces. The rev-vdW-DF2 value comes from single points in VASP on r²SCAN's structures and spins, at each charge within 0.5 eV of the lowest in r²SCAN. HSE06's and rev-vdW-DF2's formation energies haven't been checked against measurements.", "r²SCAN+rVV10": {"program": "VASP, shifted towards our DFT code", "charge": 1, "energy_eV": 0.21}, "HSE06": {"program": "our DFT code", "charge": 1, "energy_eV": 0.3, "by_charge_with_fermi_level_at_valence_band_top_eV": {"+1": -0.43, "−1": 1.95}}, "rev-vdW-DF2": {"program": "VASP, shifted towards our DFT code", "charge": 1, "energy_eV": 0.42}, "agreement": {"on_the_sign": "they agree", "spread_eV": 0.21, "spread_as_percent_of_the_mean_size": 68}}, "explaining_quantities": {"about": "These are for the first supercell, and the charges that came out stable, except those whose energy is only an estimate. Each functional relaxes from the last one's structure, and stops once it's predicted to gain under 8 meV more (16 in r²SCAN, after its first step), so distances may be a few hundredths of an Å off its own minimum, or still the last one's. One k-point can split bonds that should be equal, by as much as 6% for a soft centre in a narrow gap, and so a splitting of that size doesn't show a real distortion. A guest's move off its site may be false too. Orbitals are Kohn–Sham ones at the supercell's one k-point, which misses the band edges, and count from that functional's own valence-band top with no correction for the cell's charge, so they aren't transition levels. The nearest atoms needn't all be bonded.", "host_band_edges_on_r²SCAN+rVV10's_structure_with_the_mean_potentials_aligned": {"r²SCAN+rVV10": {"valence_band_top_eV": 0.0, "conduction_band_bottom_eV": 1.1}, "HSE06": {"valence_band_top_eV": -0.16, "conduction_band_bottom_eV": 1.3}}, "host_static_permittivity_in_r²SCAN_principal_values": [17.0, 17.6, 21.9], "r²SCAN+rVV10": {"moments_and_shares": "within VASP's atomic spheres", "nearest_atoms_of_the_replaced_atom_Å": {"S": [2.44], "Se": [2.57, 2.59]}, "by_charge": {"+1": {"nearest_atoms_Å": {"S": [2.64], "Se": [2.76, 2.81, 3.26], "Ge": [3.26]}, "guest_off_its_site_Å": 0.19, "largest_move_of_a_host_atom_Å": 0.13, "the_cell's_moment_μB": 0, "highest_filled_orbital": {"eV": -0.2, "percent_on_the_guest": 1}, "lowest_empty_orbital": {"eV": 1.1, "percent_on_the_guest": 12}}, "-1": {"nearest_atoms_Å": {"Se": [2.85, 3.02, 3.02, 3.38], "Ge": [3.0, 3.05, 3.31], "S": [3.16]}, "guest_off_its_site_Å": 0.54, "largest_move_of_a_host_atom_Å": 0.78, "the_cell's_moment_μB": 0, "highest_filled_orbital": {"eV": 0.48, "percent_on_the_guest": 35}, "lowest_empty_orbital": {"eV": 1.27, "percent_on_the_guest": 7}}}}, "HSE06": {"moments_and_shares": "Hirshfeld's and Voronoi's, in our DFT code", "nearest_atoms_of_the_replaced_atom_Å": {"S": [2.43], "Se": [2.57, 2.57]}, "by_charge": {"+1": {"nearest_atoms_Å": {"S": [2.62], "Se": [2.74, 2.79, 3.26]}, "guest_off_its_site_Å": 0.15, "largest_move_of_a_host_atom_Å": 0.15, "the_cell's_moment_μB": 0, "highest_filled_orbital": {"eV": -0.2, "percent_on_the_guest": 0}, "lowest_empty_orbital": {"eV": 1.48, "percent_on_the_guest": 7}}, "-1": {"nearest_atoms_Å": {"Se": [2.82, 3.0, 3.02, 3.4], "Ge": [3.03, 3.05, 3.35], "S": [3.21]}, "guest_off_its_site_Å": 0.53, "largest_move_of_a_host_atom_Å": 0.81, "the_cell's_moment_μB": 0, "highest_filled_orbital": {"eV": 0.5, "percent_on_the_guest": 28}, "lowest_empty_orbital": {"eV": 1.64, "percent_on_the_guest": 4}}}}, "DD-RSH-CAM": {"moments_and_shares": "Hirshfeld's and Voronoi's, in our DFT code", "nearest_atoms_of_the_replaced_atom_Å": {"S": [2.43], "Se": [2.57, 2.58]}, "by_charge": {"+1": {"nearest_atoms_Å": {"S": [2.62], "Se": [2.75, 2.8, 3.25]}, "guest_off_its_site_Å": 0.16, "largest_move_of_a_host_atom_Å": 0.15, "the_cell's_moment_μB": 0, "highest_filled_orbital": {"eV": -0.18, "percent_on_the_guest": 1}, "lowest_empty_orbital": {"eV": 1.43, "percent_on_the_guest": 7}}, "-1": {"nearest_atoms_Å": {"Se": [2.84, 3.01, 3.02, 3.38], "Ge": [3.03, 3.07, 3.34], "S": [3.19]}, "guest_off_its_site_Å": 0.52, "largest_move_of_a_host_atom_Å": 0.8, "the_cell's_moment_μB": 0, "highest_filled_orbital": {"eV": 0.48, "percent_on_the_guest": 26}, "lowest_empty_orbital": {"eV": 1.59, "percent_on_the_guest": 4}}}}}, "structure": {"host": {"relaxed_in": "r²SCAN+rVV10", "relaxed_by": "our DFT code", "cell": {"a": 5.879, "b": 5.879, "c": 11.485, "alpha": 101.76, "beta": 102.22, "gamma": 100.71}, "sites": [["Ge", "2i", 0.1277, 0.246, 0.1248], ["Ge", "2i", 0.2418, 0.616, 0.6208], ["Ge", "2i", 0.2437, 0.8702, 0.3798], ["Ge", "2i", 0.3627, 0.2547, 0.8678], ["Se", "2i", 0.2075, 0.697, 0.1512], ["Se", "2i", 0.2975, 0.8064, 0.8498], ["Se", "2i", 0.3033, 0.2989, 0.3545], ["S", "2i", 0.1889, 0.2112, 0.6502]], "starting_structure": "an ordered model of a disordered alloy, made by putting other elements into a structure from the Materials Project or the Crystallography Open Database and relaxing it with the learned potential PET-OMat"}, "defect_in_r²SCAN+rVV10": {"supercell_vectors_Å": [[-11.759, 0.017, -0.021], [3.539, -2.952, -10.849], [-3.71, -11.548, 0.007]], "the_16_nearest_atoms_from_the_guest_by_charge_Å": {"+1": [["S", 0.07, -2.59, 0.5], ["Se", 2.68, 0.42, 0.49], ["Se", -0.38, 0.43, 2.75], ["Ge", -1.96, -0.67, -2.52], ["Se", 1.45, -1.13, -2.69], ["Ge", 0.35, 2.14, -2.5], ["Se", -3.28, 0.37, 0.51], ["S", -0.98, 3.28, 0.54], ["Ge", -2.34, -2.92, 0.18], ["S", -2.03, 1.74, -2.83], ["Ge", 2.56, 2.97, 0.19], ["Ge", 0.55, -2.84, 2.92], ["Ge", -2.9, 0.03, 3.03], ["Ge", -0.52, 2.98, 2.92], ["Ge", 3.03, 0.02, 3.03], ["Ge", -3.37, 2.91, 0.19]], "-1": [["Se", -0.01, 0.61, 2.79], ["Ge", -1.58, -0.39, -2.52], ["Se", 2.95, 0.39, 0.52], ["Se", -2.9, 0.6, 0.61], ["Ge", -1.48, -2.66, 0.17], ["S", 0.9, -3.0, 0.48], ["Ge", 0.75, 2.3, -2.26], ["Se", 1.86, -1.01, -2.64], ["S", -0.59, 3.47, 0.58], ["S", -1.64, 1.98, -2.79], ["Ge", -2.45, 0.16, 3.13], ["Se", -2.23, -2.32, 2.63], ["Ge", 2.97, 2.92, 0.25], ["Ge", 1.07, -2.86, 2.84], ["Ge", -0.13, 3.12, 2.96], ["Ge", -2.99, 3.13, 0.26]]}}}, "notes": {"on all the methods": ["Charges from +3 to −1 were calculated, in a supercell of 64 atoms whose images lie 11.8 Å apart. There, at one mean-value k-point, away from Γ, VASP relaxed 83 defect structures with PBEsol, and then, with r²SCAN+rVV10, the best at each charge that the defect held. A relaxation stops, often at its first step in the second functional, once it is predicted to gain under 4 meV more in the first or 8 meV in the second (16 after its first step), and that gain is counted. One that runs out of steps may have up to 50 meV left. The size correction (after Kumagai and Oba) uses a static permittivity of 17 to 22 by axis. Of the structures in PBEsol, 16 began from random distortions on the reported site, at charges of +1 and −1, and nine of these came to no usable end. Where PBEsol left other forms near the best there, the lowest few were relaxed in r²SCAN+rVV10 too. Last, two in PBEsol began from the best structure of a nearby charge. That stage found no clearly lower state that is counted. Since the first supercell's size can decide between close structures, one more of them, at a charge of −1, was relaxed in r²SCAN+rVV10 in a larger one too. No clearly lower state came of that. Each of three sites of Ge had its own search through the charges. The numbers here are for the site Ge2, on which the defect costs least in r²SCAN+rVV10, to within 0.05 eV, at a charge of −1. Of the four sites that Ge has, only three were calculated.", "Spin–orbit coupling is left out, and could move a level in the 6p shell of Bi by half an eV or more, though hardly one in its 6s shell. At a charge of −1 the extra electrons spread widely from each of the search's usual starting structures that settled in PBEsol, whose conduction band lies too low. So four distorted starting structures were relaxed again at a k-point where that band lies 0.48 eV higher. The lowest structure that kept those electrons localised was relaxed in r²SCAN+rVV10 at the usual k-point, and kept them there too.", "The levels on the other sites are only for information, and are from r²SCAN+rVV10's energies in the first supercell, counted from HSE06's valence-band top. On Ge1 it costs 0.02 eV more in mid-gap, and has (+1/−1) at 1.24 eV. On Ge3 it costs 0.02 eV more in mid-gap, and has (+1/−1) at 1.20 eV.", "Only the nearest neighbours are listed, so longer bonds may be left out.", "An element's sites are numbered in the order in which the structure lists them.", "Every value leaves out spin–orbit coupling, which in r²SCAN+rVV10 hardly changes the host's gap.", "The host was relaxed with its symmetry kept. On a coarser k-mesh that both codes took, VASP's gap with the supercell's PAW files differs from our DFT code's in HSE06 by −0.006 eV (−0.4%), and in DD-RSH-CAM by +0.026 eV (+1.8%).", "DD-RSH-CAM's share of exact exchange comes from the electronic permittivity in r²SCAN, and wasn't made self-consistent. Fitted to the screening in the random-phase approximation on r²SCAN's bands, its inverse range is 1.24 Å⁻¹.", "The search can still miss a lower structure. In 91 settled defects of a random sample, twelve further random starting structures at each charge that they held lowered the least energy at some Fermi level by over 0.1 eV in 11, in r²SCAN's first supercell. The median of those falls was 0.4 eV (17% of the gap), and the largest 1.9 eV. Counting unstable charges too, 27 of 424 states fell by over 0.1 eV. This record's values include no such further random structures.", "To scale any error here, 0.1 eV is 6.9% of this crystal's gap in HSE06. The tests and other runs of ours that the methods' notes cite mostly used earlier builds of the programs."], "on r²SCAN+rVV10": ["Aligned by the mean electrostatic potential, HSE06's valence-band top lies 0.16 eV below r²SCAN+rVV10's, and its conduction-band bottom 0.19 eV above r²SCAN+rVV10's, whose gap is 1.10 eV with the supercell's settings. Unless it is said below, a deep level stays put while those edges move, so its depth changes by that edge's shift.", "With r²SCAN+rVV10, VASP also relaxed the states that are stable or nearly so in a larger supercell, of 144 atoms whose images lie 15.6 Å apart, and corrected them likewise. That changed their energies by 0.00 eV at +1 and 0.00 eV at −1. In that cell they and the perfect crystal were last relaxed with four k-points in place of one, which by itself changed their energies by up to 0.03 eV. The results include those changes, while the structures are the first cell's. Any other charge takes the change of the nearest one that was repeated. Counting from the valence-band top, the first cell alone gave (+1/−1) at 1.15 eV.", "The level (+1/−1) takes more than one electron at once (negative U), and there the charge 0 lies 0.30 eV higher by a hydrogen-like estimate.", "At a charge of +1, it has 1 S at 2.64 Å and 4 Se at 2.76 to 3.34 Å, where Ge had 1 S at 2.44 Å and 4 Se at 2.56 to 3.39 Å. At a charge of −1, it has 4 Se at 2.85 to 3.38 Å, 3 Ge at 3.00 to 3.31 Å and 1 S at 3.16 Å, where Ge had 1 S at 2.44 Å, 3 Se at 2.56 to 3.37 Å and 1 Ge at 3.40 Å, and lies 0.5 Å off the site, and one S atom has moved 0.8 Å away from the defect's site.", "These energies put the crystal 31 meV per atom above its competing phases of other formulas, so it is taken as level with them, which narrows the chemical potentials' range or fixes them.", "With the Fermi level less than 0.15 eV above the valence-band top its energy is below zero, so it would form until it had pushed the Fermi level back.", "The chemical potentials rest on energies at 0 K in r²SCAN+rVV10, by our DFT code, of the elements, the host and any competing phases, each relaxed within its symmetry and searched for lower magnetic states in small cells. Those phases were picked from lists of known and predicted crystals by earlier calculations and learned potentials' estimates, so one may have been missed. Unmeasured cells that seem to be only the host with a little of the guest weren't counted."], "on HSE06": ["Our DFT code then relaxed the perfect cell and two of the defect's structures in HSE06, on the same lattice but without dispersion forces. The perfect cell's atoms moved by up to 0.02 Å, which gained 0.02 eV, and the defect's structures were given the same moves beforehand. The valence-band top and the gap of 1.47 eV are HSE06's by our DFT code for the crystal's own cell, whose atoms were relaxed likewise, but on a k-mesh and with its symmetry kept. That widened the gap by 0.01 eV.", "At each structure's end our DFT code searched for a lower electronic state, with the net spin free. The atoms were held in that search, so it can miss a state that is lower only once they have moved. For the states that count it found none more than 0.03 eV lower.", "With r²SCAN+rVV10, VASP also relaxed the states that are stable or nearly so in a larger supercell, of 144 atoms whose images lie 15.6 Å apart, and corrected them likewise. That changed their energies by 0.00 eV at +1 and 0.00 eV at −1. In that cell they and the perfect crystal were last relaxed with four k-points in place of one, which by itself changed their energies by up to 0.03 eV. HSE06 wasn't run in that cell, and its energies at those charges are given the same changes. Any other charge takes the change of the nearest one that was repeated.", "As the Fermi level rises through the gap, the defect's charge goes from +1 to −1. (+1/−1) lies 1.19 eV above the valence-band top and 0.28 eV below the conduction-band bottom. It takes more than one electron at once (negative U), and there the charge 0 lies 0.27 eV higher by a hydrogen-like estimate.", "Counting from the valence-band top, the study from r²SCAN+rVV10's energies, in HSE06's gap of 1.46 eV on r²SCAN's structure, has (+1/−1) at 1.15 eV.", "At a charge of +1, it has 1 S at 2.62 Å and 3 Se at 2.74 to 3.26 Å, where Ge had 1 S at 2.44 Å and 3 Se at 2.55 to 3.37 Å. At a charge of −1, it has 4 Se at 2.82 to 3.40 Å, 3 Ge at 3.03 to 3.35 Å and 1 S at 3.21 Å, where Ge had 1 S at 2.44 Å, 3 Se at 2.55 to 3.37 Å and 1 Ge at 3.42 Å, and lies 0.5 Å off the site, and one S atom has moved 0.8 Å away from the defect's site.", "The defect's own relaxation in HSE06 gained 0.02 eV at +1 and 0.02 eV at −1."], "on DD-RSH-CAM": ["Our DFT code then relaxed the perfect cell and two of the defect's structures in DD-RSH-CAM, on the same lattice but without dispersion forces. The perfect cell's atoms moved by up to 0.02 Å, which gained 0.01 eV, and the defect's structures were given the same moves beforehand. The valence-band top and the gap of 1.41 eV are DD-RSH-CAM's by our DFT code for the crystal's own cell, whose atoms were relaxed likewise, but on a k-mesh and with its symmetry kept. That hardly changed the gap. DD-RSH-CAM's share of exact exchange falls from 100% at short range to 8% at long range, which is the inverse of the crystal's electronic permittivity, and is half way between at 0.4 Å.", "At each structure's end our DFT code searched for a lower electronic state, with the net spin free. The atoms were held in that search, so it can miss a state that is lower only once they have moved. For the states that count it found none more than 0.03 eV lower.", "With r²SCAN+rVV10, VASP also relaxed the states that are stable or nearly so in a larger supercell, of 144 atoms whose images lie 15.6 Å apart, and corrected them likewise. That changed their energies by 0.00 eV at +1 and 0.00 eV at −1. In that cell they and the perfect crystal were last relaxed with four k-points in place of one, which by itself changed their energies by up to 0.03 eV. DD-RSH-CAM wasn't run in that cell, and its energies at those charges are given the same changes. Any other charge takes the change of the nearest one that was repeated.", "As the Fermi level rises through the gap, the defect's charge goes from +1 to −1. (+1/−1) lies 1.15 eV above the valence-band top and 0.26 eV below the conduction-band bottom. It takes more than one electron at once (negative U), and there the charge 0 lies 0.25 eV higher by a hydrogen-like estimate.", "Counting from the valence-band top, the study from r²SCAN+rVV10's energies, in HSE06's gap of 1.5 eV, has (+1/−1) at 1.15 eV. That puts (+1/−1) 0.31 eV below HSE06's conduction-band bottom.", "At a charge of +1, it has 1 S at 2.62 Å and 3 Se at 2.75 to 3.25 Å, where Ge had 1 S at 2.44 Å and 3 Se at 2.56 to 3.36 Å. At a charge of −1, it has 4 Se at 2.84 to 3.38 Å, 3 Ge at 3.03 to 3.34 Å and 1 S at 3.19 Å, where Ge had 1 S at 2.44 Å, 3 Se at 2.56 to 3.36 Å and 1 Ge at 3.40 Å, and lies 0.5 Å off the site, and one S atom has moved 0.8 Å away from the defect's site.", "The defect's own relaxation in DD-RSH-CAM gained 0.02 eV at +1 and 0.02 eV at −1."]}, "run_times": ["HSE06 single point, with a search for lower states, in our DFT code (64 atoms): 206 s on 8 vCPUs (AMD EPYC).", "HSE06 relaxation, with a search for lower states, in our DFT code, 3 runs (64 atoms): 131 to 416 s each on 8 vCPUs (AMD EPYC, Intel Xeon).", "HSE06 band edges of the host in our DFT code (16 atoms): 18 s on 16 vCPUs (AMD EPYC).", "HSE06 relaxation of the host's own cell in our DFT code (16 atoms): 236 s on 8 vCPUs (Intel Xeon).", "HSE06 band edges of the host in our DFT code (16 atoms): 35 s on 8 vCPUs (AMD EPYC).", "DD-RSH-CAM single point, with a search for lower states, in our DFT code (64 atoms): 311 s on 8 vCPUs (AMD EPYC).", "DD-RSH-CAM relaxation, with a search for lower states, in our DFT code, 3 runs (64 atoms): 286 to 717 s each on 8 vCPUs (AMD EPYC).", "DD-RSH-CAM band edges of the host in our DFT code (16 atoms): 32 s on 16 vCPUs (AMD EPYC).", "DD-RSH-CAM relaxation of the host's own cell in our DFT code (16 atoms): 495 s on 8 vCPUs (Intel Xeon).", "DD-RSH-CAM band edges of the host in our DFT code (16 atoms): 177 s on 8 vCPUs (Intel Xeon).", "HSE06 single point of a reference in our DFT code, 2 runs (2 atoms): 16 s each on 8 vCPUs (AMD EPYC).", "r²SCAN+rVV10 single point, with a search for lower states, in our DFT code, 3 runs (64 atoms): 96 to 227 s each on 8 vCPUs (AMD EPYC, Intel Xeon).", "r²SCAN+rVV10 single point of a reference in our DFT code, 2 runs (2 atoms): 3 to 14 s each on 8 vCPUs (AMD EPYC, Intel Xeon)."]}